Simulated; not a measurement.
{"material": "HfSi₂ on InGaAs₂(110)", "family": "semiconductors under one contact", "design": {"semiconductor": "InGaAs2", "face": "(110)", "contact": "HfSi2"}, "name": "HfSi₂ on InGaAs₂(110)", "semiconductor": "InGaAs2", "semiconductor_face": "(110)", "contact": "HfSi2", "contact_structure": "C49", "contact_space_group": "Cmcm", "spin": "none, so any magnetic order is left out", "terminating_element": null, "segregated_element": null, "method": "Periodic cells of alternating semiconductor and contact, each with two interfaces and its own orientation of the contact, which takes the strain. The learned potential PET-MAD chose each cell's endings and arrangement. Our DFT code then relaxed all but the semiconductor's middle in r²SCAN (PAW, 480 eV). A barrier joins r²SCAN's Fermi level to the bulk's HSE06 band edges through the electrostatic potential in that middle, with spin–orbit coupling in the valence edge. It and the interface energy are means of the cell's two interfaces. The interface energy is against the bulk semiconductor and the strained contact, whose strain energy is the learned potential's, at the chemical potentials given, which are in the middle of any range that is left free, and against the pure element for any added atoms. That with no reservoir has each cell at the potentials that favour it least, of those that the two crystals allow with the difference between the two mixed elements held as given. A relaxation has settled once its forces are under 0.12 eV/Å and the next step promises under 0.03 eV, or once they are under 0.35 eV/Å and two steps have gained under 0.03 eV.", "check_against_measurements": {"summary": "The calculated electron barriers were compared with 84 published values, for cleanly laid metals and a few silicides on 16 semiconductors, and their difference between two semiconductors under one contact was 0.42 eV off (root mean square), or 0.38 eV without two partly finished cases. Diamond, SiC, GaN and ZnO were then set aside, as their barriers had been 0.6 to 1.2 eV off in separate checks of changing the contact, and on the other eleven it was 0.30 eV off, against 0.58 eV for predicting none, with barriers that were 0.16 eV too low on average, and nearly 0.4 eV on ZnS, ZnTe and CdTe. The difference between two contacts on one III–V crystal was worse than predicting none, and so was that between two nitrides or other such compounds on Si or Ge. On Ge, counting a later comparison, six of the seven contacts that were calculated under 0.35 eV measure 0.49 to 0.60. The ordered alloys, InAs, GaSb, AlSb, AlP, BP, BAs, BeTe, CdSe, the polar faces of CdS, compound contacts on any of these but Si and Ge, hole barriers, interface energies and the effect of changing the face are unchecked.", "properties": {"electron barrier": {"bar": "missed, with an error in a change of 0.42 eV, against a bar of 0.40 and 1.50 for predicting no change, once two partly finished cases are counted", "least_change_taken_as_resolved": "0.45 eV"}}, "failed": {"a barrier's change between two contacts on one III–V crystal": "an error in a change of 0.22 eV, against a bar of 0.40 and 0.17 for predicting no change", "a barrier's change between two nitrides or other such compounds on Si or Ge": "an error in a change of 0.36 eV, against a bar of 0.40 and 0.26 for predicting no change"}}, "notes": ["arsenic's chemical potential is against its layers as r²SCAN relaxed them, which lie much further apart than in grey arsenic", "every interface is clean and at 0 K; the search lets the outer 3 to 4 Å of each crystal mix, which for a reactive metal can take up most or all of the contact, as that may be only 11 Å thick", "the search is short and can miss the lowest arrangement, and the barriers have no image lowering or band bending", "the k-mesh is shifted to leave out the zone's centre, so states at a band's very edge aren't sampled; a negative barrier means that the Fermi level lies in the band, and its size is rough", "VASP supplied the band edges' small steps from the k-mesh to the true extrema, and the spin–orbit shift", "the two mixed elements' chemical potentials differ as the energies of formation of InAs and GaAs do, or as nearly as the contact allows", "InGaAs₂ is an ordered crystal, which stands for the alloy with equal parts"], "caution": "Some of these results are doubtful; see the notes after them.", "electron_barrier_eV": 0.11, "hole_barrier_eV": 0.41, "hse06_band_gap_eV": 0.52, "interface_energy_J_per_m2": -0.01, "interface_energy_with_no_reservoir_J_per_m2": 0.8, "values_are": "means over the cells", "cells_without_a_result": 0, "barrier_standard_error_eV": 0.17, "barrier_standard_error_is": "from the difference between a cell's two interfaces", "chemical_potentials_against_the_elements_eV": {"In": -0.36, "Ga": -0.49, "As": -0.36, "Hf": -0.84, "Si": -0.42}, "cells": [{"contact_face": "(010)", "contact_strains_percent": [-0.7, -7.0], "area_angstrom2": 73.8, "formula": "As37Ga15Hf25In15Si36", "electron_barrier_eV": 0.16, "hole_barrier_eV": 0.36, "interface_energy_J_per_m2": -0.0, "rough_electron_barriers_at_the_semiconductors_upper_and_lower_faces_from_the_field_in_its_middle_eV": [0.47, -0.16], "depth_of_the_deepest_atom_whose_bonding_differs_from_the_bulks_angstrom": 4.0, "k_mesh": [4, 4, 1], "largest_force_eV_per_angstrom": 0.079, "relaxation_settled": true, "thickest_mixed_layer_angstrom": 2.2, "contact_atoms": 61, "contact_atoms_over_3.6_angstrom_from_the_semiconductors": 41, "structure_from_the_learned_potential": {"lattice_angstrom": [[4.154, 5.92, 0.0], [-8.308, 5.92, 0.0], [-1.757, -2.597, 35.831]], "species": ["Si", "Si", "Si", "Si", "Si", "Si", "Si", "Si", "Si", "Si", "Si", "Si", "Hf", "Hf", "Hf", "Hf", "Hf", "Hf", "As", "As", "As", "As", "As", "As", "In", "Hf", "As", "In", "In", "Ga", "Ga", "As", "As", "Ga", "As", "As", "In", "As", "In", "As", "In", "Ga", "As", "Ga", "As", "Ga", "As", "As", "In", "As", "In", "As", "In", "Ga", "As", "Ga", "As", "Ga", "As", "As", "In", "As", "In", "As", "In", "Ga", "As", "Ga", "As", "Ga", "As", "As", "As", "As", "In", "In", "In", "Ga", "Ga", "Ga", "As", "As", "As", "As", "As", "As", "Hf", "Hf", "Hf", "Hf", "Hf", "Hf", "Si", "Si", "Si", "Si", "Si", "Si", "Si", "Si", "Si", "Si", "Si", "Si", "Hf", "Hf", "Hf", "Hf", "Hf", "Hf", "Si", "Si", "Si", "Si", "Si", "Si", "Si", "Si", "Si", "Si", "Si", "Si", "Hf", "Hf", "Hf", "Hf", "Hf", "Hf"], "cartesian_positions_angstrom": [[1.971, 3.748, -14.528], [-0.796, 5.717, -14.529], [-2.876, 2.755, -14.526], [-3.564, 7.686, -14.524], [-5.642, 4.727, -14.512], [-0.1, 0.785, -14.503], [-1.145, 8.18, -14.49], [-5.99, 7.195, -14.484], [-0.451, 3.253, -14.484], [-3.904, 10.159, -14.474], [-3.221, 5.222, -14.48], [1.631, 6.215, -14.473], [-4.968, 8.654, -12.403], [0.584, 4.742, -12.364], [-2.172, 6.704, -12.368], [-4.277, 3.706, -12.365], [-1.5, 1.784, -12.348], [-6.99, 5.736, -12.345], [3.062, 5.216, -11.335], [-1.852, 4.23, -11.347], [0.933, 2.299, -11.244], [-2.588, 9.129, -11.21], [0.246, 7.187, -11.192], [-4.589, 6.185, -11.174], [-0.699, 8.985, -9.193], [-4.033, 7.761, -9.174], [-4.743, 10.366, -9.036], [1.069, 3.529, -8.813], [-1.929, 4.016, -8.69], [-4.073, 5.51, -7.447], [0.062, 5.843, -7.288], [-2.009, 7.382, -7.429], [-6.235, 7.341, -7.429], [-4.242, 11.955, -7.204], [2.037, 7.429, -7.423], [-4.154, 4.557, -5.193], [-2.077, 8.88, -5.193], [-4.154, 10.478, -5.193], [-6.231, 8.88, -5.193], [0.0, 4.557, -5.193], [-2.077, 2.96, -5.193], [-4.154, 5.92, -3.116], [-2.077, 7.283, -3.116], [-8.308, 5.92, -3.116], [-6.231, 7.283, -3.116], [0.0, 5.92, -3.116], [2.077, 7.283, -3.116], [-4.154, 4.557, -1.038], [-2.077, 8.88, -1.038], [-4.154, 10.478, -1.038], [-6.231, 8.88, -1.038], [0.0, 4.557, -1.038], [-2.077, 2.96, -1.038], [-4.154, 5.92, 1.038], [-2.077, 7.283, 1.038], [-8.308, 5.92, 1.038], [-6.231, 7.283, 1.038], [0.0, 5.92, 1.038], [2.077, 7.283, 1.038], [-4.154, 4.557, 3.116], [-2.077, 8.88, 3.116], [-4.154, 10.478, 3.116], [-6.231, 8.88, 3.116], [0.0, 4.557, 3.116], [-2.077, 2.96, 3.116], [-4.154, 5.92, 5.193], [-2.077, 7.283, 5.193], [-8.308, 5.92, 5.193], [-6.231, 7.283, 5.193], [0.0, 5.92, 5.193], [2.077, 7.283, 5.193], [0.1, 4.415, 7.19], [-4.007, 10.427, 7.218], [-4.155, 4.73, 7.266], [-6.044, 8.749, 7.368], [-2.155, 2.984, 7.497], [-1.807, 8.641, 7.592], [0.378, 6.587, 8.395], [-4.806, 6.636, 8.71], [3.036, 5.856, 8.803], [-3.171, 8.036, 10.333], [-2.529, 3.133, 10.451], [2.258, 4.084, 10.538], [0.242, 1.153, 10.521], [-5.366, 5.086, 10.614], [-0.476, 6.063, 10.648], [-5.636, 7.562, 11.599], [-3.632, 10.506, 11.6], [1.955, 6.579, 11.624], [-0.786, 8.545, 11.597], [-2.908, 5.585, 11.605], [-0.147, 3.588, 11.62], [-4.625, 9.035, 13.726], [-6.708, 6.078, 13.727], [-1.856, 7.069, 13.727], [-3.934, 4.106, 13.731], [0.909, 5.088, 13.745], [-1.167, 2.132, 13.749], [-2.203, 9.53, 13.755], [1.26, 2.62, 13.771], [3.334, 5.584, 13.784], [-4.276, 6.577, 13.771], [-1.514, 4.602, 13.777], [0.567, 7.563, 13.788], [0.221, 1.142, 15.909], [-5.323, 5.091, 15.898], [-2.552, 3.12, 15.91], [2.297, 4.102, 15.905], [-3.242, 8.052, 15.9], [-0.476, 6.078, 15.909], [-3.59, 10.517, 16.779], [-0.824, 8.547, 16.778], [1.948, 6.57, 16.776], [-5.666, 7.556, 16.779], [-2.904, 5.587, 16.778], [-0.128, 3.61, 16.777], [-6.709, 6.079, 18.308], [-3.942, 4.108, 18.306], [-1.168, 2.132, 18.304], [-4.632, 9.04, 18.304], [-1.864, 7.066, 18.303], [0.908, 5.092, 18.302], [-2.209, 9.53, 19.179], [0.56, 7.558, 19.177], [3.328, 5.585, 19.179], [-4.286, 6.574, 19.18], [-1.515, 4.598, 19.176], [1.256, 2.627, 19.185]]}, "structure_relaxed_in_r2scan": {"lattice_angstrom": [[4.154, 5.92, 0.0], [-8.308, 5.92, 0.0], [-1.743, -2.573, 35.864]], "species": ["Si", "Si", "Si", "Si", "Si", "Si", "Si", "Si", "Si", "Si", "Si", "Si", "Hf", "Hf", "Hf", "Hf", "Hf", "Hf", "As", "As", "As", "As", "As", "As", "In", "Hf", "As", "In", "In", "Ga", "Ga", "As", "As", "Ga", "As", "As", "In", "As", "In", "As", "In", "Ga", "As", "Ga", "As", "Ga", "As", "As", "In", "As", "In", "As", "In", "Ga", "As", "Ga", "As", "Ga", "As", "As", "In", "As", "In", "As", "In", "Ga", "As", "Ga", "As", "Ga", "As", "As", "As", "As", "In", "In", "In", "Ga", "Ga", "Ga", "As", "As", "As", "As", "As", "As", "Hf", "Hf", "Hf", "Hf", "Hf", "Hf", "Si", "Si", "Si", "Si", "Si", "Si", "Si", "Si", "Si", "Si", "Si", "Si", "Hf", "Hf", "Hf", "Hf", "Hf", "Hf", "Si", "Si", "Si", "Si", "Si", "Si", "Si", "Si", "Si", "Si", "Si", "Si", "Hf", "Hf", "Hf", "Hf", "Hf", "Hf"], "cartesian_positions_angstrom": [[1.966, 3.723, -14.528], [-0.803, 5.696, -14.52], [-2.884, 2.732, -14.51], [-3.568, 7.661, -14.51], [-5.647, 4.706, -14.497], [-0.105, 0.761, -14.497], [-1.155, 8.153, -14.49], [-5.989, 7.174, -14.488], [-0.461, 3.228, -14.489], [-3.914, 10.137, -14.488], [-3.229, 5.195, -14.481], [1.628, 6.188, -14.478], [-4.991, 8.641, -12.367], [0.584, 4.709, -12.342], [-2.168, 6.677, -12.323], [-4.29, 3.693, -12.312], [-1.506, 1.757, -12.315], [-6.992, 5.711, -12.313], [3.066, 5.192, -11.318], [-1.856, 4.19, -11.338], [0.919, 2.278, -11.237], [-2.615, 9.087, -11.202], [0.234, 7.151, -11.235], [-4.584, 6.179, -11.099], [-0.691, 8.998, -9.209], [-4.023, 7.745, -9.106], [-4.76, 10.339, -9.027], [1.028, 3.568, -8.789], [-1.958, 4.006, -8.669], [-4.033, 5.465, -7.488], [0.064, 5.886, -7.29], [-1.97, 7.406, -7.413], [-6.274, 7.378, -7.443], [-4.222, 11.957, -7.199], [2.072, 7.435, -7.424], [-4.154, 4.557, -5.193], [-2.077, 8.88, -5.193], [-4.154, 10.478, -5.193], [-6.231, 8.88, -5.193], [0.0, 4.557, -5.193], [-2.077, 2.96, -5.193], [-4.154, 5.92, -3.116], [-2.077, 7.283, -3.116], [-8.308, 5.92, -3.116], [-6.231, 7.283, -3.116], [0.0, 5.92, -3.116], [2.077, 7.283, -3.116], [-4.154, 4.557, -1.038], [-2.077, 8.88, -1.038], [-4.154, 10.478, -1.038], [-6.231, 8.88, -1.038], [0.0, 4.557, -1.038], [-2.077, 2.96, -1.038], [-4.154, 5.92, 1.038], [-2.077, 7.283, 1.038], [-8.308, 5.92, 1.038], [-6.231, 7.283, 1.038], [0.0, 5.92, 1.038], [2.077, 7.283, 1.038], [-4.154, 4.557, 3.116], [-2.077, 8.88, 3.116], [-4.154, 10.478, 3.116], [-6.231, 8.88, 3.116], [0.0, 4.557, 3.116], [-2.077, 2.96, 3.116], [-4.154, 5.92, 5.193], [-2.077, 7.283, 5.193], [-8.308, 5.92, 5.193], [-6.231, 7.283, 5.193], [0.0, 5.92, 5.193], [2.077, 7.283, 5.193], [0.078, 4.41, 7.185], [-4.003, 10.441, 7.23], [-4.155, 4.722, 7.266], [-6.05, 8.771, 7.354], [-2.166, 2.98, 7.54], [-1.802, 8.636, 7.576], [0.373, 6.575, 8.411], [-4.882, 6.635, 8.682], [2.97, 5.874, 8.783], [-3.175, 8.006, 10.329], [-2.519, 3.127, 10.468], [2.289, 4.114, 10.531], [0.221, 1.126, 10.524], [-5.328, 5.105, 10.599], [-0.458, 6.078, 10.657], [-5.644, 7.568, 11.555], [-3.598, 10.486, 11.567], [1.957, 6.574, 11.63], [-0.782, 8.552, 11.578], [-2.88, 5.577, 11.591], [-0.134, 3.586, 11.588], [-4.62, 9.035, 13.742], [-6.693, 6.076, 13.743], [-1.846, 7.065, 13.749], [-3.926, 4.109, 13.746], [0.918, 5.092, 13.76], [-1.159, 2.13, 13.762], [-2.197, 9.528, 13.762], [1.269, 2.618, 13.762], [3.346, 5.577, 13.784], [-4.273, 6.58, 13.763], [-1.504, 4.592, 13.778], [0.574, 7.567, 13.79], [0.231, 1.141, 15.929], [-5.316, 5.092, 15.919], [-2.543, 3.121, 15.931], [2.304, 4.102, 15.932], [-3.236, 8.053, 15.918], [-0.469, 6.077, 15.932], [-3.579, 10.515, 16.811], [-0.816, 8.546, 16.808], [1.958, 6.572, 16.805], [-5.656, 7.555, 16.815], [-2.894, 5.587, 16.809], [-0.12, 3.611, 16.811], [-6.699, 6.077, 18.316], [-3.93, 4.106, 18.31], [-1.161, 2.131, 18.314], [-4.619, 9.037, 18.315], [-1.856, 7.066, 18.31], [0.916, 5.093, 18.312], [-2.195, 9.53, 19.201], [0.569, 7.56, 19.201], [3.337, 5.582, 19.2], [-4.278, 6.573, 19.208], [-1.506, 4.6, 19.205], [1.265, 2.628, 19.202]]}}, {"contact_face": "(010)", "contact_strains_percent": [-1.1, -6.7], "area_angstrom2": 73.8, "formula": "As40Ga18Hf24In18Si36", "electron_barrier_eV": 0.06, "hole_barrier_eV": 0.46, "interface_energy_J_per_m2": -0.02, "rough_electron_barriers_at_the_semiconductors_upper_and_lower_faces_from_the_field_in_its_middle_eV": [0.21, -0.09], "k_mesh": [4, 4, 1], "largest_force_eV_per_angstrom": 0.07, "relaxation_settled": true, "thickest_mixed_layer_angstrom": 0.0, "contact_atoms": 60, "contact_atoms_over_3.6_angstrom_from_the_semiconductors": 46, "structure_from_the_learned_potential": {"lattice_angstrom": [[4.154, 5.92, 0.0], [-8.308, 5.92, 0.0], [-4.606, 1.962, 38.981]], "species": ["Si", "Si", "Si", "Si", "Si", "Si", "Si", "Si", "Si", "Si", "Si", "Si", "Hf", "Hf", "Hf", "Hf", "Hf", "Hf", "As", "As", "As", "As", "As", "As", "Ga", "Ga", "In", "In", "In", "Ga", "Ga", "As", "Ga", "As", "As", "As", "In", "As", "In", "As", "In", "Ga", "As", "Ga", "As", "Ga", "As", "As", "In", "As", "In", "As", "In", "Ga", "As", "Ga", "As", "Ga", "As", "As", "In", "As", "In", "As", "In", "Ga", "As", "Ga", "As", "Ga", "As", "As", "As", "As", "In", "In", "In", "Ga", "Ga", "Ga", "As", "As", "As", "As", "In", "In", "In", "Ga", "As", "As", "As", "As", "As", "As", "Hf", "Hf", "Hf", "Hf", "Hf", "Hf", "Si", "Si", "Si", "Si", "Si", "Si", "Si", "Si", "Si", "Si", "Si", "Si", "Hf", "Hf", "Hf", "Hf", "Hf", "Hf", "Si", "Si", "Si", "Si", "Si", "Si", "Si", "Si", "Si", "Si", "Si", "Si", "Hf", "Hf", "Hf", "Hf", "Hf", "Hf"], "cartesian_positions_angstrom": [[-3.537, 8.95, -14.568], [-2.837, 4.016, -14.571], [-0.762, 6.979, -14.566], [-5.613, 5.99, -14.563], [2.01, 5.003, -14.547], [-0.073, 2.043, -14.548], [-3.185, 6.483, -14.524], [-0.413, 4.513, -14.514], [-1.111, 9.445, -14.516], [-5.961, 8.456, -14.508], [-3.877, 11.414, -14.496], [1.66, 7.471, -14.496], [-4.218, 4.995, -12.416], [-2.155, 7.967, -12.418], [0.6, 5.984, -12.385], [-6.986, 6.974, -12.39], [-4.906, 9.91, -12.379], [-1.462, 3.052, -12.388], [-4.542, 7.398, -11.338], [-1.835, 5.556, -11.309], [3.036, 6.474, -11.277], [0.956, 3.531, -11.283], [0.243, 8.466, -11.255], [-2.463, 10.407, -11.209], [-4.176, 11.0, -9.504], [-0.446, 4.672, -9.47], [-1.922, 2.442, -9.355], [-5.601, 8.739, -9.313], [-0.971, 9.587, -8.966], [-4.172, 5.811, -7.339], [-0.154, 5.867, -7.293], [-2.105, 7.419, -7.479], [-4.14, 11.85, -7.224], [-6.205, 7.285, -7.257], [1.98, 7.125, -7.148], [-4.154, 4.557, -5.193], [-2.077, 8.88, -5.193], [-4.154, 10.478, -5.193], [-6.231, 8.88, -5.193], [0.0, 4.557, -5.193], [-2.077, 2.96, -5.193], [-4.154, 5.92, -3.116], [-2.077, 7.283, -3.116], [-8.308, 5.92, -3.116], [-6.231, 7.283, -3.116], [0.0, 5.92, -3.116], [2.077, 7.283, -3.116], [-4.154, 4.557, -1.038], [-2.077, 8.88, -1.038], [-4.154, 10.478, -1.038], [-6.231, 8.88, -1.038], [0.0, 4.557, -1.038], [-2.077, 2.96, -1.038], [-4.154, 5.92, 1.038], [-2.077, 7.283, 1.038], [-8.308, 5.92, 1.038], [-6.231, 7.283, 1.038], [0.0, 5.92, 1.038], [2.077, 7.283, 1.038], [-4.154, 4.557, 3.116], [-2.077, 8.88, 3.116], [-4.154, 10.478, 3.116], [-6.231, 8.88, 3.116], [0.0, 4.557, 3.116], [-2.077, 2.96, 3.116], [-4.154, 5.92, 5.193], [-2.077, 7.283, 5.193], [-8.308, 5.92, 5.193], [-6.231, 7.283, 5.193], [0.0, 5.92, 5.193], [2.077, 7.283, 5.193], [0.008, 4.557, 7.223], [-4.195, 10.449, 7.221], [-4.15, 4.516, 7.23], [-2.058, 2.942, 7.322], [-2.113, 8.852, 7.312], [-6.243, 8.808, 7.345], [0.03, 6.048, 9.166], [-3.975, 5.927, 9.216], [-4.134, 11.67, 9.348], [-6.185, 7.078, 9.406], [2.148, 7.317, 9.624], [-2.09, 7.517, 9.579], [0.072, 4.527, 11.071], [-3.524, 9.636, 11.103], [-2.678, 4.405, 11.108], [-6.247, 8.581, 11.558], [1.242, 6.509, 11.904], [-0.203, 7.53, 13.616], [-5.014, 6.465, 13.628], [2.667, 5.504, 13.658], [-2.918, 9.434, 13.671], [-2.291, 4.472, 13.748], [0.473, 2.496, 13.737], [-5.383, 8.914, 14.722], [-2.628, 6.954, 14.738], [0.176, 5.004, 14.729], [-7.406, 5.984, 14.77], [-4.691, 4.031, 14.784], [-1.93, 2.018, 14.78], [-1.566, 8.442, 16.871], [-4.334, 10.42, 16.87], [-0.869, 3.515, 16.874], [-3.641, 5.491, 16.891], [1.204, 6.47, 16.88], [-6.405, 7.463, 16.891], [-1.217, 5.98, 16.912], [1.555, 4.009, 16.915], [-3.986, 7.957, 16.924], [-0.519, 1.046, 16.932], [-3.298, 3.022, 16.94], [-6.064, 4.994, 16.949], [-0.181, 7.454, 19.055], [-2.251, 4.501, 19.058], [-2.951, 9.428, 19.057], [-5.022, 6.477, 19.065], [2.59, 5.481, 19.054], [0.516, 2.529, 19.057], [-2.6, 6.966, 19.885], [-4.679, 4.004, 19.869], [-5.372, 8.941, 19.889], [-7.449, 5.979, 19.873], [0.169, 4.994, 19.888], [-1.911, 2.031, 19.872], [-1.218, 5.98, 21.477], [-3.297, 3.018, 21.461], [-3.982, 7.952, 21.476], [-6.061, 4.988, 21.461], [1.553, 4.007, 21.479], [-0.526, 1.044, 21.462], [-3.64, 5.483, 22.298], [-1.561, 8.446, 22.304], [-6.408, 7.456, 22.289], [-4.328, 10.418, 22.295], [-0.874, 3.51, 22.291], [1.206, 6.475, 22.296]]}, "structure_relaxed_in_r2scan": {"lattice_angstrom": [[4.154, 5.92, 0.0], [-8.308, 5.92, 0.0], [-4.595, 1.968, 39.034]], "species": ["Si", "Si", "Si", "Si", "Si", "Si", "Si", "Si", "Si", "Si", "Si", "Si", "Hf", "Hf", "Hf", "Hf", "Hf", "Hf", "As", "As", "As", "As", "As", "As", "Ga", "Ga", "In", "In", "In", "Ga", "Ga", "As", "Ga", "As", "As", "As", "In", "As", "In", "As", "In", "Ga", "As", "Ga", "As", "Ga", "As", "As", "In", "As", "In", "As", "In", "Ga", "As", "Ga", "As", "Ga", "As", "As", "In", "As", "In", "As", "In", "Ga", "As", "Ga", "As", "Ga", "As", "As", "As", "As", "In", "In", "In", "Ga", "Ga", "Ga", "As", "As", "As", "As", "In", "In", "In", "Ga", "As", "As", "As", "As", "As", "As", "Hf", "Hf", "Hf", "Hf", "Hf", "Hf", "Si", "Si", "Si", "Si", "Si", "Si", "Si", "Si", "Si", "Si", "Si", "Si", "Hf", "Hf", "Hf", "Hf", "Hf", "Hf", "Si", "Si", "Si", "Si", "Si", "Si", "Si", "Si", "Si", "Si", "Si", "Si", "Hf", "Hf", "Hf", "Hf", "Hf", "Hf"], "cartesian_positions_angstrom": [[-3.549, 8.944, -14.572], [-2.842, 4.006, -14.576], [-0.768, 6.971, -14.574], [-5.619, 5.981, -14.575], [2.005, 4.991, -14.553], [-0.084, 2.041, -14.558], [-3.193, 6.475, -14.535], [-0.422, 4.51, -14.533], [-1.118, 9.44, -14.525], [-5.968, 8.448, -14.53], [-3.882, 11.41, -14.52], [1.648, 7.462, -14.52], [-4.231, 4.995, -12.399], [-2.158, 7.958, -12.395], [0.597, 5.976, -12.374], [-6.997, 6.965, -12.388], [-4.915, 9.917, -12.379], [-1.473, 3.034, -12.384], [-4.559, 7.408, -11.368], [-1.833, 5.527, -11.351], [3.031, 6.471, -11.227], [0.948, 3.526, -11.286], [0.255, 8.464, -11.242], [-2.492, 10.402, -11.212], [-4.224, 10.948, -9.491], [-0.416, 4.708, -9.501], [-1.883, 2.457, -9.34], [-5.627, 8.7, -9.332], [-0.974, 9.602, -8.979], [-4.181, 5.82, -7.348], [-0.154, 5.892, -7.288], [-2.112, 7.428, -7.493], [-4.129, 11.836, -7.238], [-6.209, 7.279, -7.246], [1.992, 7.122, -7.135], [-4.154, 4.557, -5.193], [-2.077, 8.88, -5.193], [-4.154, 10.478, -5.193], [-6.231, 8.88, -5.193], [0.0, 4.557, -5.193], [-2.077, 2.96, -5.193], [-4.154, 5.92, -3.116], [-2.077, 7.283, -3.116], [-8.308, 5.92, -3.116], [-6.231, 7.283, -3.116], [0.0, 5.92, -3.116], [2.077, 7.283, -3.116], [-4.154, 4.557, -1.038], [-2.077, 8.88, -1.038], [-4.154, 10.478, -1.038], [-6.231, 8.88, -1.038], [0.0, 4.557, -1.038], [-2.077, 2.96, -1.038], [-4.154, 5.92, 1.038], [-2.077, 7.283, 1.038], [-8.308, 5.92, 1.038], [-6.231, 7.283, 1.038], [0.0, 5.92, 1.038], [2.077, 7.283, 1.038], [-4.154, 4.557, 3.116], [-2.077, 8.88, 3.116], [-4.154, 10.478, 3.116], [-6.231, 8.88, 3.116], [0.0, 4.557, 3.116], [-2.077, 2.96, 3.116], [-4.154, 5.92, 5.193], [-2.077, 7.283, 5.193], [-8.308, 5.92, 5.193], [-6.231, 7.283, 5.193], [0.0, 5.92, 5.193], [2.077, 7.283, 5.193], [0.009, 4.57, 7.204], [-4.206, 10.462, 7.212], [-4.157, 4.516, 7.206], [-2.06, 2.952, 7.33], [-2.127, 8.866, 7.311], [-6.238, 8.81, 7.361], [-0.008, 6.095, 9.133], [-3.986, 5.911, 9.235], [-4.136, 11.663, 9.37], [-6.202, 7.064, 9.384], [2.129, 7.332, 9.636], [-2.122, 7.536, 9.573], [0.053, 4.475, 10.933], [-3.548, 9.652, 11.126], [-2.676, 4.297, 11.071], [-6.229, 8.621, 11.518], [1.179, 6.414, 11.884], [-0.167, 7.495, 13.631], [-5.007, 6.456, 13.662], [2.631, 5.519, 13.657], [-2.899, 9.433, 13.667], [-2.292, 4.475, 13.716], [0.502, 2.486, 13.707], [-5.367, 8.925, 14.685], [-2.613, 6.953, 14.7], [0.172, 4.98, 14.724], [-7.41, 5.982, 14.743], [-4.674, 4.027, 14.77], [-1.911, 2.033, 14.774], [-1.559, 8.446, 16.876], [-4.322, 10.417, 16.873], [-0.865, 3.516, 16.886], [-3.634, 5.486, 16.893], [1.21, 6.47, 16.895], [-6.4, 7.464, 16.889], [-1.215, 5.976, 16.92], [1.562, 4.002, 16.913], [-3.978, 7.955, 16.923], [-0.513, 1.045, 16.932], [-3.292, 3.021, 16.946], [-6.057, 4.99, 16.939], [-0.175, 7.457, 19.086], [-2.248, 4.5, 19.089], [-2.946, 9.428, 19.084], [-5.017, 6.478, 19.087], [2.599, 5.481, 19.086], [0.521, 2.525, 19.084], [-2.596, 6.966, 19.9], [-4.676, 4.006, 19.896], [-5.366, 8.939, 19.901], [-7.441, 5.978, 19.899], [0.175, 4.992, 19.896], [-1.904, 2.031, 19.898], [-1.21, 5.979, 21.484], [-3.292, 3.016, 21.482], [-3.981, 7.95, 21.485], [-6.056, 4.992, 21.488], [1.557, 4.007, 21.485], [-0.519, 1.044, 21.484], [-3.633, 5.484, 22.312], [-1.561, 8.444, 22.316], [-6.403, 7.459, 22.311], [-4.325, 10.416, 22.311], [-0.868, 3.513, 22.311], [1.211, 6.473, 22.314]]}}], "notes_on_the_results": {"notes": ["in cells 1 and 2 the two interfaces together are rich in the semiconductor's anions, as the search could choose among a face's endings and add atoms; a real contact with fewer to draw on could have another barrier", "at electron barriers under 0.17 eV the Fermi level is inside r²SCAN's own conduction band, whose electrons may hold the barrier up", "in 1 of its 2 cells the two crystals have mixed, so the interface isn't abrupt: the barrier there is that of the mixed layer found, and not of the contact's own crystal and face, and the interface energy includes the heat of that reaction, as far as this thin cell and short search let it go", "the search could add or remove atoms at the chemical potentials given, as if from a reservoir, and the interface energy includes what that gained; had the two crystals been their only source, with pure elements left over or the alloy's proportions shifted, the same cells would give 0.80 J/m², or less if those elements reacted in turn", "the calculated gap is 0.2 to 0.4 eV narrower than the measured one"]}, "run_times": ["structure search with the learned potential PET-MAD, 3 runs (128 to 136 atoms): 634 to 1,016 s each on 16 vCPUs (AMD EPYC).", "r²SCAN relaxation in our DFT code, 2 runs (128 to 136 atoms): 163 to 205 s each on 16 vCPUs (Intel Xeon).", "r²SCAN single point in our DFT code (128 atoms): 1,610 s on 16 vCPUs (AMD EPYC).", "r²SCAN single point in our DFT code (136 atoms): 330 s on 16 vCPUs (AMD EPYC)."]}